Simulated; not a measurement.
{"material": "I4/mmm In(001) on P4/mmm TiAlN₂(001) [rock salt (100)]", "family": "joints between two conductors", "design": {"substrate": "TiAlN2", "film": "In", "fit": 1}, "method": "One abrupt interface between two stoichiometric slabs in vacuum, at 0 K, with the film strained to the substrate. Indices are on the axes of each space group's standard setting. Each crystal was relaxed beforehand in r²SCAN+rVV10 in VASP. The learned potential PET-MAD ranked its faces and endings, and with D3 chose the arrangement, and but for magnetic metals and some other magnets set the film's thinning and inner displacements and each slab's far face, which DFT holds as they are. r²SCAN+rVV10 in our DFT code (PAW, 480 eV, dipole correction) relaxed up to 6 Å on each side of the interface, and the same atoms of each slab alone, for up to three pairs of endings. The values are those of the pair with the highest work of separation less the cost of its two cuts, which is the potential's less what the bare slabs gain in DFT.", "check_against_measurements": {"summary": "The works were compared with published values for 30 pairs. The 6 pairs of solid elements, whose values rest on estimated surface energies, were 0.27 J/m² off (root mean square), but the 24 of a metal on a carbide, nitride or boride, mostly measured as liquid drops and then raised by 28% (the median by which the solid metals' calculated surface energies exceed their liquids' measured surface tensions), were 1.3 J/m² too high on average, and their differences hardly beat predicting none (1.15 against 1.26 J/m²). The work functions of 41 faces, nearly all of elements, were 0.31 eV off, and 0.11 eV too low on average. Works between other compounds, and the distance, are unchecked. About a fifth of the library was added after this comparison: most of its magnets, ordered alloys and semimetals, every crystal of over 24 atoms, and those with Pr, Nd or a noble gas.", "properties": {"work of separation": {"bar": "missed, with an error in a change of 1.18 J/m², against a bar of 0.45 and 1.44 for predicting no change", "least_change_taken_as_resolved": "1.45 J/m²"}, "contact potential": {"bar": "missed, with an error in a change of 0.41 eV, against a bar of 0.30 and 0.82 for predicting no change", "least_change_taken_as_resolved": "0.45 eV"}}}, "warnings": ["Under this face, TiAlN₂'s ordered cell has planes with unlike shares of Al and Ti, where a random alloy's are alike. So its bare levels and the values belong to this ordering and ending, and needn't be the alloy's.", "TiAlN₂ is a small ordered cell, which stands for a crystal whose mixed atoms are usually disordered.", "Nothing tests how far the two crystals would react in time, or whether this interface could be grown. Other faces, endings or oxygen contents can give very different values."], "caution": "Some of these results are doubtful; see the notes after them.", "substrate": {"formula": "TiAlN2", "space_group": "P4/mmm", "face": "(001)", "cells_in_the_ending": 1, "outer_planes_before_relaxing": "TiN, AlN at 2.1 Å", "on_the_relaxed_bare_face": "each element's outermost atom lies at a depth of 0.0 Å for N, 0.0 Å for Ti and 2.1 Å for Al", "bare_work_function_eV": 1.65}, "film": {"formula": "In", "space_group": "I4/mmm", "face": "(001)", "cells_in_the_ending": 1, "outer_planes_before_relaxing": "In, In at 2.4 Å", "note": "The lattice lengths are the unstrained crystal's, and the bare levels the strained film's.", "bare_work_function_eV": 4.03}, "fit": "4 cells of In(001) on 5 of TiAlN₂(001), with [010] along [120], in 42.7 Å² and 80 atoms; the film is strained by −1.2% and −1.2% in the plane and +2.8% along its normal", "values": {"work_of_separation_J_per_m2": 1.38, "shortest_distance_across_A": 2.64, "contact_potential_eV": 2.38}, "standard_errors": {}, "definitions": {"work_of_separation_J_per_m2": "The energy to part the interface into two relaxed slabs, with the film still strained.", "shortest_distance_across_A": "The shortest distance between an atom of the substrate and one of the film.", "contact_potential_eV": "The film's work function less the substrate's, on the bare faces that join."}, "search": ["the learned potential PET-MAD, with D3's dispersion, relaxed 32 placings of 2 pairs of endings, and has a work of separation of 1.22 J/m² for this one", "TiAlN₂ ends, before relaxing and in one cell of its face, in TiN, AlN at 2.1 Å", "TiAlN₂'s indices are on its ordered cell's axes, and its (001) is the (100) face of its parent rock salt"], "other_endings": ["in the same DFT with TiAlN₂ ending in AlN, TiN at 2.1 Å, which ranks 0.54 J/m² behind: contact potential +1.45 eV and work of separation 0.83 J/m², with a bare work function of 2.58 eV for TiAlN₂ and In–Al nearest across (its joined cell's furthest atom, of In, moved 0.69 Å)"], "bonding": "shortest distance across 2.64 Å (In–N, the film's atom first); contacts within 1.17 times their covalent radii and 0.7 Å of both atoms' shortest: In–Ti 21.1 per nm² at 2.95–3.20 Å", "structure": {"cell_A": [[2.923, 5.847, 0.0], [-5.847, 2.923, 0.0], [0.0, 0.0, 35.84]], "symbols": "Al N Ti N Al N Ti N Al N Ti N Al N Ti N Al N Ti N Al N Ti N Al N Ti N Al N Ti N Al N Ti N Al N Ti N Al N Ti N Al N Ti N Al N Ti N Al N Ti N Al N Ti N In In In In In In In In In In In In In In In In In In In In", "substrate_atoms": 60, "positions_from_the_learned_potential_A": [[-2.92, 2.93, 6.6], [-1.47, 4.39, 6.52], [-1.46, 4.38, 8.68], [-2.92, 2.92, 8.68], [-2.92, 2.92, 10.76], [-1.46, 4.39, 10.76], [-1.46, 4.38, 12.85], [-2.92, 2.92, 12.82], [-2.91, 2.93, 14.93], [-1.46, 4.38, 14.91], [-1.47, 4.38, 17.05], [-2.92, 2.91, 16.9], [-2.92, 5.85, 6.6], [-1.47, 7.31, 6.52], [-1.46, 7.31, 8.68], [-2.92, 5.85, 8.68], [-2.92, 5.85, 10.76], [-1.46, 7.31, 10.76], [-1.46, 7.31, 12.85], [-2.92, 5.85, 12.83], [-2.93, 5.84, 14.93], [-1.46, 7.31, 14.9], [-1.46, 7.3, 16.97], [-2.93, 5.86, 16.9], [-0.0, 0.0, 6.6], [-4.39, 4.39, 6.52], [-4.39, 4.38, 8.68], [2.92, 5.85, 8.68], [0.0, 0.0, 10.76], [-4.39, 4.39, 10.76], [-4.38, 4.38, 12.85], [-5.85, 2.92, 12.83], [-0.0, 0.01, 14.93], [-4.38, 4.39, 14.91], [-4.37, 4.38, 17.05], [-5.83, 2.93, 16.9], [-0.0, 2.93, 6.6], [1.46, 4.39, 6.52], [1.46, 4.38, 8.68], [-0.0, 2.92, 8.68], [0.0, 2.92, 10.76], [1.46, 4.39, 10.76], [1.46, 4.38, 12.85], [0.0, 2.92, 12.83], [0.0, 2.92, 14.93], [1.46, 4.39, 14.91], [1.47, 4.4, 17.05], [0.0, 2.92, 16.9], [-0.0, 5.85, 6.6], [-1.47, 1.46, 6.52], [-1.46, 1.46, 8.68], [-0.0, 5.85, 8.68], [0.0, 5.85, 10.76], [-1.46, 1.46, 10.76], [-1.46, 1.46, 12.85], [0.0, 5.84, 12.82], [0.0, 5.84, 14.93], [-1.46, 1.46, 14.91], [-1.46, 1.45, 17.04], [-0.01, 5.84, 16.9], [0.05, 3.03, 29.32], [-3.6, 6.68, 26.92], [0.06, 3.03, 24.54], [-3.65, 6.58, 22.15], [0.0, 2.95, 19.58], [1.51, 5.95, 29.32], [-5.06, 3.76, 26.92], [1.52, 5.96, 24.54], [-5.14, 3.73, 22.14], [1.47, 5.88, 19.87], [-2.87, 4.49, 29.32], [-0.68, 5.22, 26.92], [-2.87, 4.5, 24.54], [-0.66, 5.16, 22.16], [-2.91, 4.42, 19.86], [-1.41, 7.41, 29.32], [-2.14, 2.3, 26.92], [-1.41, 7.42, 24.54], [-2.15, 2.3, 22.15], [-1.45, 7.34, 19.98]], "relaxed_positions_A": [[-2.92, 2.93, 6.6], [-1.47, 4.39, 6.52], [-1.46, 4.38, 8.68], [-2.92, 2.92, 8.68], [-2.92, 2.92, 10.76], [-1.46, 4.39, 10.76], [-1.46, 4.38, 12.85], [-2.92, 2.92, 12.83], [-2.92, 2.92, 14.97], [-1.47, 4.38, 14.93], [-1.48, 4.39, 17.12], [-2.92, 2.9, 16.94], [-2.92, 5.85, 6.6], [-1.47, 7.31, 6.52], [-1.46, 7.31, 8.68], [-2.92, 5.85, 8.68], [-2.92, 5.85, 10.76], [-1.46, 7.31, 10.76], [-1.46, 7.31, 12.85], [-2.92, 5.85, 12.83], [-2.93, 5.85, 14.97], [-1.46, 7.31, 14.92], [-1.46, 7.31, 17.06], [-2.93, 5.87, 16.93], [-0.0, 0.0, 6.6], [-4.39, 4.39, 6.52], [-4.39, 4.38, 8.68], [2.92, 5.85, 8.68], [0.0, 0.0, 10.76], [-4.39, 4.39, 10.76], [-4.38, 4.39, 12.85], [-5.85, 2.92, 12.83], [-0.0, 0.01, 14.97], [-4.38, 4.39, 14.93], [-4.37, 4.38, 17.12], [-5.83, 2.93, 16.93], [-0.0, 2.93, 6.6], [1.46, 4.39, 6.52], [1.46, 4.38, 8.68], [-0.0, 2.92, 8.68], [0.0, 2.92, 10.76], [1.46, 4.39, 10.76], [1.46, 4.39, 12.85], [-0.0, 2.92, 12.84], [-0.0, 2.92, 14.97], [1.46, 4.39, 14.93], [1.46, 4.4, 17.12], [0.0, 2.92, 16.91], [-0.0, 5.85, 6.6], [-1.47, 1.46, 6.52], [-1.46, 1.46, 8.68], [-0.0, 5.85, 8.68], [0.0, 5.85, 10.76], [-1.46, 1.46, 10.76], [-1.46, 1.46, 12.85], [-0.0, 5.85, 12.83], [-0.0, 5.84, 14.97], [-1.46, 1.45, 14.93], [-1.46, 1.45, 17.12], [-0.02, 5.84, 16.94], [0.08, 3.08, 29.41], [-3.58, 6.73, 27.01], [0.08, 3.08, 24.63], [-3.63, 6.53, 22.19], [-0.01, 2.93, 19.55], [1.54, 6.0, 29.41], [-5.04, 3.8, 27.01], [1.54, 6.0, 24.63], [-5.19, 3.7, 22.19], [1.47, 5.86, 19.86], [-2.85, 4.54, 29.41], [-0.65, 5.26, 27.01], [-2.84, 4.54, 24.63], [-0.62, 5.18, 22.2], [-2.92, 4.43, 19.86], [-1.38, 7.46, 29.41], [-2.11, 2.34, 27.01], [-1.38, 7.46, 24.63], [-2.18, 2.34, 22.2], [-1.45, 7.34, 20.0]], "largest_force_eV_per_A": 0.02}, "notes_on_the_results": {"warnings": ["The calculated cell of In differs in shape from its measured one by over 5%, so the fit and the strains may not be the real crystal's."]}, "run_times": ["structure search with the learned potential PET-MAD and D3 (80 atoms): 97 s on 16 vCPUs (AMD EPYC).", "r²SCAN+rVV10 relaxation of a slab in our DFT code, 5 runs (20 to 80 atoms): 44 to 273 s each on 16 vCPUs (AMD EPYC).", "r²SCAN+rVV10 single point of a slab in our DFT code, 5 runs (20 to 80 atoms): 18 to 122 s each on 16 vCPUs (AMD EPYC, Intel Xeon)."]}